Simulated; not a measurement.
{"formula": "InGeTe3", "space_group": "P-31m", "property": "infrared spectrum", "method": {"name": "r²SCAN+rVV10, from the harmonic vibrations at Γ and the Born charges, with the response to a field in r²SCAN", "program": "dft", "known_error": "In our tests of r²SCAN on 200 measured infrared and Raman lines of 41 crystals, half of the frequencies were within 1.6% and nine in ten within 7%, soft ones worst, but no intensity was compared with a measurement."}, "notes": ["By symmetry, the optical modes are 3A1g + 5Eg, seen in Raman spectra alone; 3A2u + 4Eu, seen in infrared spectra alone; and A1u + 2A2g, seen in neither.", "The lines are at their harmonic, transverse frequencies. Stability away from Γ wasn't calculated. Only some are described one by one, mostly the strongest. Intensities are areas, averaged over directions and for a mole of the formula as it's written. A relative one has the largest as 100, and is null where symmetry forbids the line. Brackets give the direction of the field that is absorbed. Only the main shares of the kinetic energy are given.", "The values leave out spin–orbit coupling.", "The remaining notes are on the crystal's structure and ground state.", "Without spin–orbit coupling, a narrow gap in r²SCAN+rVV10 of a compound of Sb, Te, Hg or Tl can be too wide as well as too narrow.", "With spin–orbit coupling a gap in r²SCAN+rVV10 is usually too narrow, so it needn't be nearer the real one than the gap without."], "values": {"infrared_active_lines": 7, "strongest_line_cm-1": 108, "its_intensity_km_per_mol": 336, "total_intensity_km_per_mol": 765, "highest_polar_longitudinal_frequency_cm-1": 241, "lines": [{"frequency_cm-1": 34, "symmetry": "A2g", "relative_intensity": null, "raman_active": false, "kinetic_energy": "Te 57%, In 43%", "motion": "turns Ge₂Te₆ groups"}, {"frequency_cm-1": 69, "symmetry": "Eu (⊥ c)", "relative_intensity": 15, "raman_active": false, "kinetic_energy": "Te 60%, In 28%", "motion": "bends Ge₂Te₆ groups"}, {"frequency_cm-1": 91, "symmetry": "Eu (⊥ c)", "relative_intensity": 33, "raman_active": false, "kinetic_energy": "Te 82%, In 17%", "motion": "bends Ge₂Te₆ groups"}, {"frequency_cm-1": 108, "symmetry": "Eu (⊥ c)", "relative_intensity": 100, "raman_active": false, "kinetic_energy": "Te 63%, In 34%", "motion": "bends Ge₂Te₆ groups"}, {"frequency_cm-1": 147, "symmetry": "A2u (∥ c)", "relative_intensity": 7, "raman_active": false, "kinetic_energy": "Te 60%, In 36%", "motion": "stretches In–Te"}, {"frequency_cm-1": 180, "symmetry": "A2u (∥ c)", "relative_intensity": 11, "raman_active": false, "kinetic_energy": "Te 44%, Ge 31%, In 25%", "motion": "stretches Ge–Te symmetrically"}, {"frequency_cm-1": 235, "symmetry": "Eu (⊥ c)", "relative_intensity": 61, "raman_active": false, "kinetic_energy": "Ge 71%, Te 29%", "motion": "stretches Ge–Te antisymmetrically"}, {"frequency_cm-1": 286, "symmetry": "A1g", "relative_intensity": null, "raman_active": true, "kinetic_energy": "Ge 96%", "motion": "stretches Ge–Ge"}], "all_absorbing_lines_cm-1": [57, 69, 91, 108, 147, 180, 235], "their_relative_intensities": [0, 15, 33, 100, 7, 11, 61]}, "structure": {"cell": {"a": 7.145, "c": 7.215}, "sites": [["In", "2c", "1/3", "2/3", 0], ["Ge", "2e", 0, 0, 0.1667], ["Te", "6k", 0.3468, 0, 0.2639]], "relaxed_in": "r²SCAN+rVV10", "starting_structure": "a calculated one, made by putting other elements into a structure from the Materials Project or the Crystallography Open Database and relaxing it with the learned potential PET-OMat"}, "ground_state": {"method": "r²SCAN+rVV10", "program": "dft", "energy_above_hull_meV_per_atom": 0, "magnetic_order": "none"}, "notes_on_the_results": {"notes": ["The Born charges, as means over directions and each element's atoms, are 3.72 for In, 1.62 for Ge and −1.78 for Te."]}, "run_times": {"this_property": ["r²SCAN+rVV10 finite-difference Γ-point phonons with their ground state (10 atoms, 81 k-points): 3.6 min on 16 vCPUs (Intel Xeon).", "r²SCAN DFPT permittivity and Born charges with their ground state, 2 runs (10 atoms): 2.6 min (81 k-points, 160-point k-mesh for the field's response in a reduced basis) and 21 min (7×7×7 k-mesh, 12×12×12 k-mesh for the field's response in a reduced basis) on 16 vCPUs.", "Together these used 7.2 vCPU-hours."]}}